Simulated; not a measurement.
{"material": "amorphous SiO₂/largely crystalline HfO₂ with an oxide layer of 75% Lu and 25% Nb", "family": "dipole layers between amorphous silica and largely crystalline hafnia", "design": {"dopant": "Lu", "codopant": "Nb", "share": 25}, "added_cations_1e14_per_cm2": {"Lu": 5.44, "Nb": 1.81}, "method": "Learned potentials made this structure. NEP89 quenched the two films, and PET-MAD relaxed them, and then, with every mass set to 25 u, melted the middle of the stack at 5000 K, held it at 3200 K for 4.5 ps, cooled it to 1400 K in 9 ps and then to 100 K, and relaxed it. r²SCAN at 500 eV (PAW, Γ point, dipole correction) then relaxed it for up to 12 steps, towards 0.12 eV/Å. Atoms tagged 0 stayed where the potentials put them, and those tagged 2 moved as one body. The undoped stacks' and crystalline oxides' values were calculated beforehand in the DFT code, with the same PAW files. A threshold shift is the vacuum step of a blank, which is the same stack with a layer of HfO₂, less this stack's.", "check_against_measurements": "This method missed its check: for six elements, differences between mean shifts were 0.32 V off, where 0.25 was allowed and predicting no change gives 0.44. That supports a large change's direction, and not its size. The other quantities are unchecked. No measured shift was compared for Lu. No measured shift was compared for Nb.", "limits": "There is no silicon channel, gate metal or fixed charge, and the layer was put at the interface by hand. The potentials have no explicit long-range electrostatics. PET-MAD's energies favour large dipoles more than r²SCAN's do, so it probably exaggerates differences between layers. The slab's free faces can set its gap. The melt's height is fixed by an assumed volume for each oxide, which the added thickness mostly repeats.", "note": "This is one small glass. Its step scatters from glass to glass by 0.6 to 1.2 V, depending on the layer, so only the mean of many is a prediction. A state's shares are as the DFT code divides it among the atoms, and another division would give other shares.", "zero_of_the_shifts": "The blank only adds HfO₂ to HfO₂, which should shift nothing, yet its vacuum step lies 0.26 ± 0.05 V from that of the stack with no layer, for an unknown cause. So the zero of these shifts is unsure by about that much, and those from the blank were mostly more negative than the measured ones. This layer's mean shift is negative from the blank and positive from the stack with no layer, so the calculation doesn't show which way it moves a threshold.", "threshold_shift_of_all_cells_V": {"mean": -0.088, "standard_error": 0.078, "cells": 126, "mean_from_the_stack_with_no_layer": 0.186}, "r2SCAN": {"vacuum_step_hafnia_less_silica_eV": -1.512, "slab_gap_eV": 3.478, "highest_filled_state_shares": {"Si": 0.0, "O": 0.92, "Hf": 0.03, "Lu": 0.05, "Nb": 0.01}, "lowest_empty_state_shares": {"Si": 0.0, "O": 0.31, "Hf": 0.04, "Lu": 0.02, "Nb": 0.62}, "threshold_shift_V": -0.571, "largest_force_left_eV_per_angstrom": 0.135, "dopants": {"Lu": {"effective_coordination_number": 5.64, "oxygen_bond_angstrom": 2.214, "share_of_its_oxygens_on_Si": 0.45, "share_of_its_oxygens_on_Hf": 0.58}, "Nb": {"effective_coordination_number": 4.43, "oxygen_bond_angstrom": 1.916, "share_of_its_oxygens_on_Si": 0.11, "share_of_its_oxygens_on_Hf": 0.56}}, "Si_O_Si_bridges": 40, "oxygens_on_one_Si": 16, "O_O_bonds": 0}, "structure_from_the_learned_potentials": {"cell_angstrom": [10.5, 10.5, 29.0], "elements": "Si Si Si O O Si O Si O O O O O Si O Si O Si O O O Si O O Si O O O O O Si Si Si O Si Si O Si O O O O Si O Si O O O O O Si Si O O O Si Si O O O Si O O Si O O O O O O O O Hf O O O Hf O O O O O O O O O O O Hf Hf O O O O Hf O Hf Hf Hf Hf Hf O O O O Hf O Hf O Hf Hf O O O O Hf O O Hf O Hf Hf Hf O O Hf Hf O Hf Hf O O O O Hf O O O O O O O O O Lu O O O O Lu Lu O O Lu O Lu O O O Nb O O O Nb O Lu", "tags": "1000001001111010101000100000111111001100000110100011111111101111011010001222122122122221111112211121212112121222112111222112211122122121112212211111111111111111111111", "positions_angstrom": [[1.697, 0.421, 11.638], [4.351, 6.326, 8.72], [2.448, 8.462, 7.872], [2.838, 4.144, 6.032], [7.627, 9.33, 5.174], [5.653, 1.527, 7.621], [4.882, 0.965, 8.932], [7.677, 0.293, 5.868], [6.146, 0.677, 6.302], [9.117, 2.158, 11.98], [6.27, 0.973, 15.637], [4.087, 6.585, 10.374], [0.309, 10.339, 11.085], [7.079, 5.138, 5.974], [8.271, 9.734, 11.461], [1.261, 4.443, 6.281], [2.359, 2.036, 8.768], [0.442, 7.311, 6.222], [4.121, 10.342, 14.47], [1.574, 8.473, 6.488], [0.241, 3.421, 5.48], [9.214, 2.897, 5.797], [8.781, 9.551, 14.125], [8.537, 1.519, 5.137], [8.112, 7.9, 5.804], [5.745, 7.101, 8.562], [7.882, 7.853, 7.425], [10.353, 6.924, 7.673], [0.104, 2.928, 9.862], [7.796, 4.568, 12.422], [0.013, 7.576, 9.169], [9.378, 10.107, 10.351], [6.088, 7.398, 14.041], [10.436, 6.576, 10.45], [7.291, 6.694, 8.414], [4.309, 4.074, 6.71], [6.434, 0.072, 13.175], [7.692, 9.544, 12.943], [3.362, 9.729, 8.22], [4.557, 2.524, 7.022], [8.149, 4.062, 5.412], [8.451, 0.153, 7.286], [8.473, 1.536, 8.154], [9.505, 8.831, 9.396], [3.296, 0.675, 9.071], [7.405, 5.312, 7.566], [1.484, 8.276, 9.166], [3.285, 7.091, 7.786], [7.002, 2.208, 8.224], [9.685, 7.836, 5.37], [5.441, 0.803, 14.305], [0.052, 2.712, 11.44], [7.893, 6.561, 9.845], [2.104, 4.414, 10.293], [1.409, 2.007, 11.962], [8.811, 3.481, 12.921], [9.756, 2.426, 15.576], [8.951, 0.951, 9.582], [2.429, 7.548, 12.317], [4.376, 4.826, 8.145], [3.847, 6.773, 11.968], [7.213, 7.9, 12.871], [10.189, 3.9, 16.258], [1.5, 3.463, 9.151], [0.984, 4.418, 7.901], [2.899, 0.241, 10.585], [0.97, 6.268, 15.38], [9.368, 2.627, 7.394], [5.214, 8.137, 20.171], [7.318, 6.586, 5.239], [1.026, 5.926, 5.644], [5.529, 4.662, 5.784], [1.305, 9.967, 19.713], [3.871, 6.334, 22.04], [6.358, 1.088, 23.799], [3.871, 9.833, 22.042], [6.528, 6.525, 19.723], [6.401, 6.334, 21.842], [1.154, 6.33, 21.863], [4.896, 2.728, 18.252], [6.358, 4.585, 23.797], [3.559, 1.08, 23.86], [5.569, 4.615, 20.108], [8.798, 8.082, 23.863], [1.113, 4.58, 23.819], [6.358, 8.09, 23.792], [9.128, 2.827, 22.048], [5.156, 0.949, 20.12], [6.556, 9.772, 19.677], [4.108, 8.062, 17.696], [8.119, 5.934, 18.643], [7.906, 3.158, 18.554], [5.401, 6.515, 18.05], [6.4, 9.841, 21.838], [2.41, 6.331, 23.443], [6.012, 5.838, 14.278], [1.353, 6.184, 19.737], [9.451, 4.477, 18.244], [10.246, 1.079, 22.343], [9.16, 1.068, 18.587], [7.651, 9.832, 23.427], [2.0, 3.932, 17.784], [1.155, 9.832, 21.862], [3.498, 7.98, 15.828], [2.592, 4.535, 20.112], [2.41, 2.83, 23.442], [0.17, 6.165, 18.095], [10.243, 4.579, 22.345], [3.019, 1.274, 16.465], [7.651, 6.332, 23.43], [2.41, 9.831, 23.443], [9.128, 9.83, 22.046], [0.397, 8.051, 20.124], [0.021, 1.067, 20.286], [6.403, 2.83, 21.84], [1.373, 2.921, 19.762], [2.311, 3.592, 14.629], [7.667, 1.03, 19.956], [7.651, 2.828, 23.429], [3.558, 8.081, 23.859], [4.989, 4.584, 22.323], [3.012, 8.728, 14.094], [2.497, 1.509, 14.627], [1.155, 2.825, 21.861], [3.874, 2.832, 22.044], [3.971, 0.863, 18.171], [6.349, 2.674, 19.691], [2.859, 6.734, 18.595], [4.988, 8.085, 22.321], [4.991, 1.083, 22.323], [7.946, 9.839, 18.084], [1.114, 8.082, 23.82], [8.797, 4.578, 23.861], [10.417, 4.579, 20.148], [10.244, 8.081, 22.345], [10.435, 2.648, 18.416], [7.783, 8.139, 19.962], [10.456, 9.949, 18.302], [1.115, 1.083, 23.82], [8.801, 1.078, 23.861], [2.856, 9.488, 18.533], [9.128, 6.331, 22.05], [3.557, 4.583, 23.858], [2.483, 1.292, 19.489], [1.294, 5.679, 11.778], [4.601, 2.202, 13.94], [5.315, 9.794, 17.949], [3.617, 5.123, 16.161], [6.262, 8.414, 15.236], [8.467, 6.432, 11.748], [9.312, 7.981, 18.443], [10.388, 4.099, 12.399], [3.582, 5.325, 12.641], [4.025, 4.78, 18.418], [2.15, 10.452, 13.098], [4.503, 4.38, 14.295], [4.726, 7.735, 13.031], [9.106, 7.95, 16.251], [0.54, 1.701, 14.928], [1.774, 4.687, 16.09], [8.704, 2.978, 14.428], [8.975, 1.358, 16.515], [10.026, 6.894, 13.167], [10.288, 7.725, 14.836], [1.136, 8.94, 14.845], [7.628, 9.912, 16.003]]}, "structure_after_r2SCAN": {"cell_angstrom": [10.5, 10.5, 29.0], "elements": "Si Si Si O O Si O Si O O O O O Si O Si O Si O O O Si O O Si O O O O O Si Si Si O Si Si O Si O O O O Si O Si O O O O O Si Si O O O Si Si O O O Si O O Si O O O O O O O O Hf O O O Hf O O O O O O O O O O O Hf Hf O O O O Hf O Hf Hf Hf Hf Hf O O O O Hf O Hf O Hf Hf O O O O Hf O O Hf O Hf Hf Hf O O Hf Hf O Hf Hf O O O O Hf O O O O O O O O O Lu O O O O Lu Lu O O Lu O Lu O O O Nb O O O Nb O Lu", "tags": "1000001001111010101000100000111111001100000110100011111111101111011010001222122122122221111112211121212112121222112111222112211122122121112212211111111111111111111111", "positions_angstrom": [[1.802, 0.351, 11.62], [4.351, 6.326, 8.72], [2.448, 8.462, 7.872], [2.838, 4.144, 6.032], [7.627, 9.33, 5.174], [5.653, 1.527, 7.621], [4.91, 0.95, 8.928], [7.677, 0.293, 5.868], [6.146, 0.677, 6.302], [9.302, 1.962, 11.987], [6.175, 0.653, 15.898], [4.104, 6.529, 10.349], [0.415, 10.328, 11.005], [7.079, 5.138, 5.974], [8.43, 9.714, 11.532], [1.261, 4.443, 6.281], [2.38, 2.005, 8.743], [0.442, 7.311, 6.222], [4.327, 10.151, 14.273], [1.574, 8.473, 6.488], [0.241, 3.421, 5.48], [9.214, 2.897, 5.797], [9.053, 9.223, 14.178], [8.537, 1.519, 5.137], [8.112, 7.9, 5.804], [5.745, 7.101, 8.562], [7.882, 7.853, 7.425], [10.353, 6.924, 7.673], [0.148, 2.847, 9.838], [7.854, 4.286, 12.346], [0.041, 7.534, 9.177], [9.45, 10.088, 10.34], [6.235, 7.211, 13.956], [10.487, 6.47, 10.402], [7.291, 6.694, 8.414], [4.309, 4.074, 6.71], [6.834, -0.061, 13.489], [7.968, 9.36, 13.002], [3.362, 9.729, 8.22], [4.557, 2.524, 7.022], [8.149, 4.062, 5.412], [8.451, 0.153, 7.286], [8.473, 1.536, 8.154], [9.532, 8.786, 9.415], [3.325, 0.662, 9.062], [7.405, 5.312, 7.566], [1.502, 8.255, 9.173], [3.285, 7.091, 7.786], [7.002, 2.208, 8.224], [9.685, 7.836, 5.37], [5.621, 0.619, 14.39], [0.186, 2.61, 11.413], [7.885, 6.552, 9.85], [2.127, 4.352, 10.281], [1.565, 1.948, 11.92], [8.922, 3.277, 12.894], [10.021, 2.197, 15.454], [8.947, 0.91, 9.572], [2.546, 7.454, 12.307], [4.376, 4.826, 8.145], [3.945, 6.661, 11.94], [7.38, 7.78, 12.848], [10.574, 3.63, 16.11], [1.52, 3.428, 9.126], [0.984, 4.418, 7.901], [3.009, 0.199, 10.577], [1.289, 6.037, 15.009], [9.368, 2.627, 7.394], [5.919, 7.737, 19.942], [7.318, 6.586, 5.239], [1.026, 5.926, 5.644], [5.529, 4.662, 5.784], [2.062, 9.583, 19.433], [4.603, 5.93, 21.791], [7.09, 0.683, 23.55], [4.603, 9.429, 21.792], [7.196, 6.136, 19.478], [7.132, 5.93, 21.593], [1.885, 5.926, 21.614], [5.502, 2.378, 18.043], [7.089, 4.181, 23.547], [4.29, 0.676, 23.611], [6.23, 4.241, 19.878], [9.53, 7.677, 23.613], [1.844, 4.176, 23.57], [7.09, 7.686, 23.543], [9.859, 2.423, 21.799], [5.846, 0.532, 19.848], [7.24, 9.379, 19.473], [4.792, 7.665, 17.36], [8.867, 5.635, 18.488], [8.488, 2.905, 18.383], [6.084, 6.103, 17.785], [7.132, 9.436, 21.589], [3.142, 5.927, 23.194], [6.241, 5.641, 14.066], [2.072, 5.768, 19.493], [10.059, 4.092, 18.093], [10.977, 0.674, 22.093], [9.867, 0.631, 18.365], [8.383, 9.428, 23.178], [2.551, 3.622, 17.62], [1.886, 9.428, 21.613], [3.79, 7.745, 15.661], [3.3, 4.138, 19.897], [3.141, 2.425, 23.193], [0.963, 5.71, 17.705], [10.974, 4.174, 22.096], [3.345, 0.984, 16.349], [8.382, 5.927, 23.18], [3.141, 9.427, 23.194], [9.859, 9.425, 21.797], [1.118, 7.637, 19.854], [0.756, 0.652, 20.036], [7.134, 2.426, 21.591], [2.065, 2.508, 19.482], [2.596, 3.398, 14.623], [8.359, 0.669, 19.694], [8.382, 2.424, 23.18], [4.29, 7.677, 23.61], [5.721, 4.179, 22.074], [3.13, 8.572, 14.038], [2.716, 1.35, 14.573], [1.887, 2.421, 21.611], [4.605, 2.428, 21.795], [4.684, 0.498, 17.773], [6.98, 2.294, 19.464], [3.574, 6.41, 18.424], [5.72, 7.681, 22.072], [5.722, 0.679, 22.073], [8.656, 9.424, 17.898], [1.846, 7.678, 23.571], [9.528, 4.174, 23.611], [11.12, 4.203, 19.909], [10.975, 7.677, 22.096], [11.05, 2.244, 18.18], [8.468, 7.759, 19.777], [11.188, 9.561, 18.042], [1.846, 0.678, 23.57], [9.532, 0.673, 23.612], [3.629, 9.134, 18.25], [9.86, 5.926, 21.801], [4.289, 4.178, 23.608], [3.193, 0.91, 19.177], [1.354, 5.614, 11.806], [4.928, 2.033, 13.945], [6.079, 9.335, 17.698], [3.997, 5.003, 15.997], [6.416, 8.085, 15.272], [8.547, 6.178, 11.696], [9.976, 7.607, 18.249], [10.452, 3.988, 12.369], [3.678, 5.203, 12.566], [4.666, 4.406, 18.173], [2.251, 10.32, 13.054], [4.71, 4.197, 14.114], [4.892, 7.585, 12.96], [9.4, 7.436, 16.144], [0.758, 1.46, 14.758], [2.13, 4.63, 16.062], [8.878, 2.799, 14.417], [9.266, 1.09, 16.388], [10.143, 6.742, 13.018], [10.505, 7.506, 14.707], [1.325, 8.763, 14.883], [7.774, 9.653, 16.023]]}, "run_times": ["melt and quench of 2 cells with the learned potential PET-MAD, 64 runs (166 atoms): 3,004 to 6,030 s each on 4 vCPUs (AMD EPYC).", "r²SCAN relaxation, 127 runs (166 atoms): 113 to 1,209 s each on 16 vCPUs (AMD EPYC, Intel Xeon).", "HSE06 single point, 4 runs (166 atoms): 428 to 587 s each on 16 vCPUs (AMD EPYC)."]}